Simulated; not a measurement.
{"formula": "Mg2CdZnSe4", "space_group": "I-42m", "property": "point defect", "of": {"defect": "Ce on Cd's site"}, "method": {"name": "HSE06 supercell at one k-point, with the atoms held where r²SCAN+rVV10 left them after a search in PBEsol, and corrected for its size", "program": "VASP 6.6.1, with our DFT code for the band gap and the permittivities, and pydefect 0.10.1 for the correction", "known_error": "Levels of a 4f shell weren't checked against measurement, but in r²SCAN Eu's lay 1.1 and 2.9 eV nearer the valence band, in two crystals, than an empirical model of spectra puts them."}, "notes": ["Charges from +2 to 0 were calculated, in a supercell of 48 atoms whose images lie 11.0 Å apart. There, at one mean-value k-point, away from Γ, VASP relaxed ten defect structures with PBEsol, and then, with r²SCAN+rVV10, the best at each charge that the defect held. A relaxation stops, often at its first step in the second functional, once it is predicted to gain under 4 meV more in the first or 8 meV in the second, and that gain is counted. One that runs out of steps may have up to 50 meV left. The size correction (after Kumagai and Oba) uses a static permittivity of 7.9 to 8.1 by axis.", "Where Ce has a partly filled d or f shell, its levels are less sure, since its structures and spins come from semilocal functionals, and a hybrid too can misplace such a shell. Spin–orbit coupling is left out, though it is strong in the f shell of Ce.", "Only the nearest neighbours are listed, so longer bonds may be left out.", "The remaining notes are on the crystal's structure and ground state.", "The gap in r²SCAN+rVV10 is typically 20 to 30% too narrow, by our tests."], "caution": "Some of these results are doubtful; see the notes after them.", "values": {"host_band_gap_eV": 2.71, "stable_charges": [1, 0], "further_charges_may_be_stable": true, "transition_levels": [{"charges": "+1/0", "above_valence_band_eV": null, "below_conduction_band_eV": null}]}, "structure": {"cell": {"a": 5.918, "c": 11.706}, "sites": [["Mg", "4d", 0, 0.5, 0.25], ["Cd", "2a", 0, 0, 0], ["Zn", "2b", 0, 0, 0.5], ["Se", "8i", 0.2359, 0.2359, 0.3755]], "relaxed_in": "r²SCAN+rVV10", "starting_structure": "a calculated one from the Alexandria database"}, "ground_state": {"method": "r²SCAN+rVV10", "program": "our DFT code", "energy_above_hull_meV_per_atom": 20, "magnetic_order": "none"}, "notes_on_the_results": {"notes": ["VASP then ran HSE06 on three of the defect's structures and on the perfect cell, with the atoms held. Those are the states that were stable in r²SCAN or might become so, with any other spin that lay lowest in PBEsol but that neither of the two could hold, and the hybrid hasn't tested any other charge. The valence-band top is the perfect cell's highest level, moved by r²SCAN's step from its k-point to the true top, and the gap of 2.7 eV is HSE06's by our DFT code.", "As the Fermi level rises through the gap, the defect's charge goes from +1 to 0. (+1/0) isn't settled: at a charge of 0, a further electron may well be held like the one before it, but this method can't show by how much. It isn't known whether the defect can turn negative.", "Counting from the valence-band top, the study from r²SCAN+rVV10's energies, in the same gap, has (+1/0) not settled.", "At a charge of +1, with one unpaired electron and 97% of the atoms' spin on one Ce, it has 4 Se at 2.83 Å, where Cd had 4 Se at 2.65 Å.", "These further numbers aren't settled. By HSE06's own states, at +2, +1 and 0, (+1/0) lies 0.46 eV inside the conduction band.", "HSE06 often makes so wide a gap too narrow, by a few tenths of an eV or, in the widest, by over 2 eV, so levels may lie further from one edge or both than is given, and one just inside the true gap may be missed."]}, "run_times": {"this_property": ["Our DFT code, r²SCAN single point, 2 runs (8 atoms): 6 s (75 k-points) and 11 s (200 k-points) on 4 vCPUs.", "Our DFT code, r²SCAN single point with band energies, 3 runs (8 atoms): from 5 s (75 k-points, bands at 3 k-points) to 17 s (75 k-points, bands at 49 k-points) on 4 vCPUs, summing to 30 s.", "Our DFT code, HSE06 single point (8 atoms, 75 k-points): 55 s on 16 vCPUs (AMD EPYC).", "Our DFT code, r²SCAN DFPT Γ-point phonons, permittivity and Born charges with their ground state (8 atoms, 75 k-points, further k-points of its own for the field's response): 23 s on 16 vCPUs (AMD EPYC).", "pydefect, finite-size charge corrections, 9 runs: 2 to 3 s each on 4 vCPUs (AMD EPYC), summing to 22 s.", "Its runs, timed or not, include those on the perfect crystal, and the semilocal search for the defect's structures."]}}